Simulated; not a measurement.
{"formula": "BaAg3Si2", "space_group": "C2/m", "property": "electric field gradients and quadrupole couplings", "method": {"name": "r²SCAN", "program": "dft", "known_error": "In our tests on 74 crystals, 83 quadrupole couplings of various elements lay typically 10% from the measured ones, and within 25% four times in five, though small ones can be far off."}, "notes": ["The gradients are for atoms at rest. Vzz is the tensor's principal value of largest size. A coupling is the size of eQVzz/h, for the isotope's tabulated quadrupole moment Q (Stone, IAEA, INDC(NDS)-0833, 2021). A site's number counts its element's sites in the structure's order."], "caution": "Some of these results are doubtful; see the notes after them.", "structure": {"cell": {"a": 16.373, "b": 4.378, "c": 7.824, "beta": 113.06}, "sites": [["Ba", "4i", 0.1571, 0, 0.0743], ["Ag", "4i", 0.0354, 0, 0.3537], ["Ag", "4i", 0.3191, 0, 0.5627], ["Ag", "4i", 0.4065, 0, 0.3202], ["Si", "4i", 0.1805, 0, 0.6471], ["Si", "4i", 0.4838, 0, 0.8412]], "relaxed_in": "r²SCAN", "starting_structure": "a calculated one from the Alexandria database"}, "values": {"sites": {"Ba": {"Vzz_1e21_V_per_m2": -4.21, "asymmetry": 0.52, "Vzz_axis": "towards a neighbouring Ag", "isotope": "137Ba", "quadrupole_coupling_size_MHz": 24.0, "highest_NQR_line_MHz": 12.5}, "Ag1": {"Vzz_1e21_V_per_m2": 4.86, "asymmetry": 0.29}, "Ag2": {"Vzz_1e21_V_per_m2": -2.37, "asymmetry": 0.29}, "Ag3": {"Vzz_1e21_V_per_m2": 10.0, "asymmetry": 0.57}, "Si1": {"Vzz_1e21_V_per_m2": -2.22, "asymmetry": 0.34}, "Si2": {"Vzz_1e21_V_per_m2": 1.54, "asymmetry": 0.94}}}, "ground_state": {"method": "r²SCAN", "program": "dft", "energy_above_hull_meV_per_atom": 92, "magnetic_order": "none"}, "notes_on_the_results": {"notes": ["At Ag1, Ag2, Ag3, Si1 and Si2, a coarser mesh of k-points may change the gradient by up to a quarter, or by 0.04 × 10²¹ V/m² where it is small.", "Where the asymmetry is near 1, Vzz's sign and axis say little."]}, "run_times": {"this_property": ["r²SCAN single point with electric field gradients, 2 runs (12 atoms): 13 s (384 k-points) and 29 s (864 k-points) on 16 vCPUs (AMD EPYC)."]}}